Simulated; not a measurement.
{"formula": "Y2NiRh2Si3", "space_group": "Amm2", "property": "band gap", "method": {"name": "HSE06, without phonons or spin–orbit coupling", "program": "dft", "known_error": "In our tests HSE06 closed several narrow gaps, of up to 0.3 eV, and an optical one of 0.75 eV. A zero can also be false where the real crystal has a lower symmetry."}, "structure": {"cell": {"a": 4.034, "b": 4.034, "c": 16.609}, "sites": [["Y", "2a", 0, 0, 0], ["Y", "2b", 0.5, 0, 0.2003], ["Ni", "2a", 0, 0, 0.6337], ["Rh", "2a", 0, 0, 0.3491], ["Rh", "2b", 0.5, 0, 0.8495], ["Si", "2a", 0, 0, 0.7699], ["Si", "2b", 0.5, 0, 0.4251], ["Si", "2b", 0.5, 0, 0.5701]], "relaxed_in": "r²SCAN", "starting_structure": "a guess, made by putting other elements into another crystal's structure, and relaxing or resizing it with learned potentials"}, "values": {"band_gap_eV": 0.0}, "ground_state": {"method": "r²SCAN", "program": "dft", "energy_above_hull_meV_per_atom": 0, "band_gap_eV": 0.0, "magnetic_order": "none"}, "run_times": {"this_property": ["HSE06 single point with band energies (8 atoms, 100 k-points, bands at 9 k-points): 2.2 min on 16 vCPUs (AMD EPYC)."]}}